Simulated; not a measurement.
{"formula": "Y2(SO4)3", "space_group": "R-3c", "property": "refractive index and optical absorption", "method": {"name": "r²SCAN by independent particles, moved to HSE06's gap, without excitons, local fields, phonons or spin–orbit coupling", "program": "dft", "known_error": "In our tests on 54 crystals with direct gaps over 1.2 eV, it missed the refractive index measured below the gap by 3% on average, while Abbe numbers were about a quarter too high, and absorption near the edge was often only half the measured."}, "notes": ["The onsets share the error of HSE06's gap. In our tests on 19 crystals other than halides to which it gave over 6 eV, HSE06 missed the measured gap, mostly an edge of absorption, by 0.65 eV on average, and was usually too narrow.", "Coordinates of k are in the reciprocal axes of the conventional cell.", "The remaining notes are on the crystal's structure and ground state.", "The gap in r²SCAN is typically 20 to 30% too narrow, by our tests."], "values": {"refractive_index_at_long_wavelengths": 1.52, "electronic_permittivity": 2.32, "refractive_index_at_589_nm": 1.53, "refractive_index_at_589_nm_by_polarisation": {"across c": 1.54, "along c": 1.53}, "birefringence_at_long_wavelengths": 0.003, "birefringence_at_589_nm": 0.004, "abbe_number": 66, "onset_of_direct_absorption_at_1_per_μm_eV": 7.8, "onset_above_band_gap_eV": 0.02, "onset_of_direct_absorption_at_10_per_μm_eV": 7.88, "direct_absorption_at_589_nm_per_μm": 0, "efficiency_of_an_ideal_solar_cell_0.5_μm_thick_by_direct_absorption_percent": 0.0}, "structure": {"cell": {"a": 9.214, "c": 23.754}, "sites": [["Y", "12c", 0, 0, 0.1435], ["S", "18e", 0.2844, 0, 0.25], ["O", "36f", 0.0284, 0.2072, 0.2001], ["O", "36f", 0.0308, 0.2159, 0.9078]], "relaxed_in": "r²SCAN", "starting_structure": "a calculated one from the Materials Cloud three-dimensional crystals database, as copied in the data set Massive Atomic Diversity"}, "ground_state": {"method": "r²SCAN", "program": "dft", "energy_above_hull_meV_per_atom": 0, "magnetic_order": "none"}, "notes_on_the_results": {"notes": ["Every transition is moved up by 1.15 eV, which makes the least direct gap 7.79 eV, as in HSE06. That is also its band gap.", "The transition across r²SCAN's least direct gap, at a point near k = (0.25, 0.03, 0.32), is weak: its Kane energy 2|p|²/m is 0.03 eV, as a mean over polarisations (0.04 across c and 0.02 along c). That is summed over the 2 transitions within about 0.03 eV of the lowest. The first transition at that point whose mean Kane energy is 1 eV or more lies 0.41 eV higher. But absorption is strong just above that gap, so the transition across the least direct gap doesn't describe the edge.", "The polarisations' onsets lie close together: their spread, from where one reaches 1 per μm to where all do, is 0.01 eV.", "Up to 15 eV, the mean ε₂, smoothed, has peaks of 2.6 at 8.5 eV and 3.8 at 11.8 eV."]}, "run_times": {"this_property": ["HSE06 single point with band energies (34 atoms, 2×2×2 k-mesh, bands at 2 k-points): 84 s on 16 vCPUs (AMD EPYC).", "r²SCAN single point with independent-particle optics, 2 runs (34 atoms, 3×3×3 k-mesh): 26 s (1 k-point for the optics, 105 empty bands) and 15 min (154 empty bands) on 4 vCPUs (AMD EPYC).", "Together these used 85 vCPU-minutes."]}}